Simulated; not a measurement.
{"formula": "K2HgTiO4", "space_group": "C2", "property": "effective masses", "method": {"name": "r²SCAN without spin–orbit coupling or phonons, as the bare bands' conductivity masses, averaged over each edge's carriers at 300 K", "program": "The DFT code and BoltzTraP2 26.3.1", "known_error": "In our tests against HSE06 with spin–orbit coupling, r²SCAN's mean masses were 8% off for the electrons of 12 semiconductors and 13% off for the holes of nine, which were mostly too light."}, "notes": ["A carrier's mass is the harmonic mean over directions.", "The distance to the next band is the least at one k-point, among the states within 0.1 eV of the edge.", "Spin–orbit coupling on its heavy atoms can change the masses markedly.", "Coordinates of k are in the reciprocal axes of the conventional cell.", "The remaining notes are on the crystal's structure and ground state.", "The gap in r²SCAN is typically 20 to 30% too narrow, by our tests."], "values": {"electron_mass_mₑ": 1.1, "electron_masses_by_direction_mₑ": {"at 5° from the normal to the ab plane": 0.81, "at 5° from a": 1.2, "along b": 1.3}, "electron_density_of_states_mass_mₑ": 1.1, "effective_density_of_conduction_states_at_300_K_per_cm3": 2.7e+19, "conduction_bottom_at": "Γ", "distance_to_the_next_conduction_band_eV": 1.74, "hole_mass_mₑ": 2.0, "hole_masses_by_direction_mₑ": {"at 11° from a": 1.0, "along b": 2.5, "at 11° from the normal to the ab plane": 7.7}, "hole_density_of_states_mass_mₑ": 3.7, "effective_density_of_valence_states_at_300_K_per_cm3": 1.8e+20, "valence_top_at": "near k = (0.95, 0, −0.26)", "distance_to_the_next_valence_band_eV": 0.51}, "structure": {"cell": {"a": 8.646, "b": 7.246, "c": 6.002, "beta": 133.13}, "sites": [["K", "2a", 0, 0, 0], ["K", "2b", 0, 0.2111, 0.5], ["Hg", "2a", 0, 0.5183, 0], ["Ti", "2b", 0, 0.7019, 0.5], ["O", "4c", 0.1473, 0.5468, 0.4459], ["O", "4c", 0.1885, 0.8338, 0.8387]], "relaxed_in": "r²SCAN", "starting_structure": "a calculated one from the Alexandria database"}, "ground_state": {"method": "r²SCAN", "program": "dft", "energy_above_hull_meV_per_atom": 54, "magnetic_order": "none"}, "run_times": {"this_property": ["r²SCAN single point with band energies, 2 runs (8 atoms, 4×4×4 k-mesh): 11 s (bands at 1 k-point) and 21 s (bands at 116 k-points) on 4 vCPUs (Intel Xeon).", "r²SCAN single point with band energies, 4 runs (8 atoms, 4×4×4 k-mesh): from 8 s to 14 s (both of those: bands at 320 k-points) on 16 vCPUs, summing to 43 s.", "BoltzTraP2, band interpolation and Boltzmann transport (8 atoms, 2 bands, 611 irreducible k-points): 11 s on 4 vCPUs (Intel Xeon).", "Together these used 14 vCPU-minutes."]}}